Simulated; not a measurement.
{"formula": "C14H24CuN2O10S4", "space_group": "P-1", "property": "orbital make-up of the electronic states", "method": {"name": "r²SCAN+rVV10, with Löwdin's projections of the states", "program": "our DFT code", "known_error": "In our tests on 61 crystals, our DFT code and VASP agreed within 0.05 eV on a centre and 1 point on a share nine times in ten, but another choice of orbitals often changes a share by 10 to 60% of itself, and typically moves a centre by 0.1 eV, or by 0.3 for an early metal's d and 0.7 for a metal's p."}, "notes": ["Our DFT code projects the states on free atoms' orbitals, made orthogonal by Löwdin's method, and our own script averages over energy, so counts and shares are approximate.", "A shell's centre is the mean energy of the middle 80% of its filled states, over all its element's atoms, and its marks are the means around their 10% and 90% points. Its count includes its share of the bonds, so a formally empty shell has one too.", "Energies are from the valence-band top, and states are counted down to −12 eV. A shell may have gaps between its marks, so its centre is a mean and needn't be a level. Weight in a distant band can pull a mark far out, and the centre too.", "The shares of the highest filled and the lowest empty state are means over any states that are degenerate with them. Those within 0.3 eV can differ, since a flatter band nearby can outweigh that state.", "The rest of the states lies in shells that aren't named, such as most elements' outer s, or in no orbital, as between the atoms. Most metals' empty p shells aren't projected on, so their neighbours' counts and shares take in part of that weight.", "The remaining notes are on the crystal's structure and ground state.", "r²SCAN binds monovalent Cu in oxides too weakly against divalent Cu and the metal, by about 0.1 eV for each Cu atom in our test against measurement. So it makes Cu₂O unstable against CuO and Cu, though the real one is stable.", "Without a U, the gap in r²SCAN+rVV10 of a compound with moments on an open d shell can be several times too narrow.", "r²SCAN+rVV10 can choose the wrong magnetic order, or give one to a crystal that really has none."], "caution": "Some of these results are doubtful; see the notes after them.", "structure": {"cell": {"a": 7.305, "b": 7.693, "c": 10.25, "alpha": 70.98, "beta": 83.41, "gamma": 77.27}, "sites": [["N", "2i", 0.0942, 0.1808, 0.0647], ["H", "2i", 0.0586, 0.5072, 0.7635], ["H", "2i", 0.0636, 0.8807, 0.3603], ["H", "2i", 0.0865, 0.2247, 0.5013], ["H", "2i", 0.1689, 0.7197, 0.8599], ["H", "2i", 0.1477, -0.0242, 0.5918], ["H", "2i", 0.2697, 0.6274, 0.5124], ["H", "2i", 0.365, 0.0969, -0.003], ["H", "2i", 0.3518, 0.6031, 0.6513], ["H", "2i", 0.4464, 0.2252, 0.5467], ["H", "2i", 0.4643, -0.0206, 0.6406], ["H", "2i", 0.5001, 0.3043, 0.0857], ["H", "2i", 0.53, 0.1358, 0.7171], ["Cu", "1a", 0, 0, 0], ["C", "2i", 0.0225, 0.7094, 0.8702], ["C", "2i", 0.04, 0.4092, 0.183], ["C", "2i", 0.0815, 0.1141, 0.6], ["C", "2i", 0.23, 0.4159, 0.1672], ["C", "2i", 0.2772, 0.1875, 0.0504], ["C", "2i", 0.3514, 0.3035, 0.1], ["C", "2i", 0.4356, 0.1214, 0.6479], ["O", "2i", 0.2054, 0.006, 0.8543], ["O", "2i", 0.213, 0.7586, 0.1601], ["O", "2i", 0.2562, 0.5109, 0.3814], ["O", "2i", 0.2715, 0.6919, 0.5794], ["O", "2i", 0.514, 0.5434, 0.2053], ["S", "2i", 0.2026, 0.1695, 0.7181], ["S", "2i", 0.3111, 0.5702, 0.2343]], "relaxed_in": "r²SCAN+rVV10", "starting_structure": "a measured one from the Crystallography Open Database"}, "values": {"filled_shells": {"N 2p": {"electrons_per_atom": 3.6, "centre_eV": -5.17, "lower_mark_eV": -10.2, "upper_mark_eV": -1.9}, "H 1s": {"electrons_per_atom": 0.6, "centre_eV": -5.81, "lower_mark_eV": -9.4, "upper_mark_eV": -3.6}, "Cu 3d": {"electrons_per_atom": 9.3, "centre_eV": -1.9, "lower_mark_eV": -4.4, "upper_mark_eV": -0.5}, "C 2p": {"electrons_per_atom": 2.9, "centre_eV": -5.1, "lower_mark_eV": -8.9, "upper_mark_eV": -1.7}, "O 2p": {"electrons_per_atom": 4.9, "centre_eV": -3.4, "lower_mark_eV": -7.1, "upper_mark_eV": -1.0}, "S 3p": {"electrons_per_atom": 2.0, "centre_eV": -5.39, "lower_mark_eV": -7.5, "upper_mark_eV": -1.3}}, "shares_within_0.3_eV_of_the_valence_band_top_percent": {"Cu 3d": 40, "O 2p": 27, "N 2p": 12, "C 2p": 6, "S 3p": 4, "H 1s": 2, "the rest": 9}, "shares_within_0.3_eV_of_the_conduction_band_bottom_percent": {"Cu 3d": 60, "O 2p": 14, "N 2p": 11, "C 2p": 3, "H 1s": 2, "S 3p": 1, "the rest": 9}, "shares_of_the_highest_filled_state_percent": {"O 2p": 32, "Cu 3d": 26, "N 2p": 16, "C 2p": 9, "S 3p": 5, "H 1s": 2, "the rest": 10}, "shares_of_the_lowest_empty_state_percent": {"Cu 3d": 60, "O 2p": 14, "N 2p": 11, "C 2p": 3, "H 1s": 2, "S 3p": 1, "the rest": 9}, "other_spins_edge_below_the_valence_band_top_eV": 0.27, "other_spins_edge_above_the_conduction_band_bottom_eV": 1.23, "top_and_bottom_have_opposite_spins": true}, "ground_state": {"method": "r²SCAN+rVV10", "program": "our DFT code", "energy_above_hull_meV_per_atom": 219, "magnetic_order": "ferromagnetic", "kind_of_order_is_decided_in_this_method": false}, "notes_on_the_results": {"notes": ["What a shell has below the lowest energy that is counted, as in the 2s bands of N, O and F, is left out, so its count can be short. That limit may run through a band here, so the marks and centres of N 2p may depend on it.", "The remaining notes are on the crystal's structure and ground state.", "Its volume ends 6% smaller than in the measured structure from which it began. The calculation leaves out thermal and zero-point expansion.", "The magnetic order is undecided, since the lowest states are too close to rank with confidence. The spins lie 7.3 Å or more apart and hardly couple, so they would be paramagnetic at all but the lowest temperatures.", "The gap depends on the order: in r²SCAN+rVV10 and on the same k-points, another state, with opposed spins and no net moment, has a gap that is 0.06 eV wider."]}, "run_times": {"this_property": ["Our DFT code, r²SCAN+rVV10 single point with density of states (55 atoms, 48 k-points, 384-point k-mesh for the density of states, spin-polarised): 7.2 min on 16 vCPUs (AMD EPYC)."]}}